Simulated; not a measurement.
{"formula": "Si3N4", "crystal": "β-Si3N4", "space_group": "P6_3/m", "property": "how much a point defect lowers the lattice thermal conductivity", "of": {"defect": "Mg on Si's site", "site": "6h (0.1754, 0.406, 0.25)", "charge": 0, "unpaired_electrons": 2, "guest's_distance_from_that_site_in_r²SCAN_Å": 0.08, "masses_amu": {"Mg": 24.3, "Si": 28.1}, "1e20_per_cm3_as_percent_of_the_atoms": 0.1}, "series": ["Defects on Si's site in β-Si3N4, at a charge of 0, as scatterers of heat", "Mg on Si's site in β-Si3N4, at each charge, as a scatterer of heat", "Mg on Si's site in different crystals, at a charge of 0, as a scatterer of heat"], "method": {"programs": "VASP 6.6.1 for the forces, phono3py 4.13 for three-phonon scattering and the Boltzmann equation, FourPhonon 1.3 for four-phonon scattering, and our own scripts for the sum over the three lowest branches, isotope scattering (by Tamura's formula), relaxations, force constants and T-matrix", "steps": ["The defect's spin and starting structure were taken from a separate search of ours in VASP, among several structures.", "It was relaxed in r²SCAN in supercells of 84 and 210 sites, and from r²SCAN's structure in HSE06 and in PBEsol in 84, each at that method's own lattice constants, with its spin held. Its distances and stretching constants are given for the large supercell in r²SCAN, and for the small one in the other two. ", "In each of those, force constants were calculated for the guest and its first neighbours, and for any far-moved or spin-bearing atoms and their neighbours, by moves of ±0.02 Å, with symmetry used for equivalent atoms. In r²SCAN's small supercell that was done for the nearest 17 atoms, out to about the second neighbours, and every method takes the outer ones' part from there. HSE06 and PBEsol take the change from the small supercell to the large one from r²SCAN. Further out, to about 9 Å, the change in the force constants comes from the defect's strain and the pure crystal's third-order constants.", "Each phonon's rate of scattering is the T-matrix's, which holds to all orders for one defect in an endless crystal (after Mingo and others, 2010). It's averaged over the defect's orientations, multiplied by the concentration, and added to the phonon's other rates. A rate that is given for a frequency is a weighted mean over the phonons within about 12% of it, each scaled to it as the fourth power (or within about 20% and as the square, for the pure crystal's). So near a sharp resonance it can be far from the rate at that very frequency. Mass and bonds interfere, so their separate parts don't add up to the whole. A resonance here is a frequency at which one scattering channel's phase shift rises through an odd multiple of π/2, where that channel scatters as strongly as it can. It may be sharp or very broad, and is counted only if the shift goes on by at least 0.1π before it falls back. The shifts are found with the crystal's spectrum smoothed over about 0.2% of its highest frequency, so a resonance that needs a sharper feature of that spectrum, such as a flat band's edge, isn't counted. In 200 tests on coarser grids of frequencies and wavevectors, 96% gave the same result within 3%. In the others the lowest resonance moved by up to 60%, or was found on only one grid.", "The pure crystal was relaxed in each method, at 0 K and with no thermal expansion. HSE06's was relaxed in r²SCAN with the hybrid's change in the forces and stress added, as found in a supercell of 84 atoms.", "Its harmonic force constants come from moving each atom by ±0.02 Å, in r²SCAN in a supercell of 210 atoms. HSE06's and PBEsol's are those, plus the method's own difference from r²SCAN in 84 atoms. Each supercell has one k-point, away from Γ, and a cutoff of 420 eV. The dipoles' long-range part has VASP's Born charges in PBEsol, and the electronic permittivity in r²SCAN from our DFT code. It's multiplied by 1.01 in HSE06 and 0.93 in PBEsol, as fitted to their distant force constants.", "Its third- and fourth-order constants were fitted to the forces in small, randomly shaken supercells, in r²SCAN and in PBEsol. HSE06 has no fit of its own. It takes r²SCAN's, with the third order multiplied by 1.01, the ratio of the two methods' cubic forces in one shaken supercell.", "The conductivity is the lattice's alone, with three-phonon, four-phonon and natural isotope scattering, and is a mean over directions unless one is named. Relaxation times were summed over a mesh of 1,701 wavevectors, except in the three lowest branches, which our own script summed over 6,000 distinct ones that crowd towards Γ. There the three- and four-phonon rates are interpolated, with the three-phonon ones near Γ calculated on meshes two and four times as fine. For longer waves than were calculated, both are taken to fall as the square of the frequency. What the full solution of the Boltzmann equation adds to the relaxation times' result was taken from a mesh of 275 wavevectors, and the tunnelling between branches was added."], "known_error": "This method missed our pass mark against measurements at 300 K. For 11 impurities that give few free carriers, r²SCAN's added thermal resistivity is typically off by a factor of 1.6, either way, where the mark was 1.5. The worst three are off by 2.5 to 3, and the conductivity itself typically by 22%. Of 21 pairs of their samples that differ clearly, 15 are in the right order. A twelfth impurity gave no result. The change in the force constants is cut off beyond the nearest atoms, in every method alike. Against r²SCAN's own forces for a frozen sound wave, on ten dopants, that put the bonds' part of the scattering off by about 10% in the middle of the acoustic band, and by a typical factor of 1.5 (2.7 at worst) at the lowest frequencies tested, either way. Against published calculations of 12 defects, r²SCAN's added resistivity is within 40% for nine. For three shallow dopants it's about two to four times smaller than theirs, which we haven't explained."}, "results": {"r²SCAN": {"mean_conductivity_at_300_K_W_per_m_K": {"pure": 208, "1e17 per cm³": 207, "1e18 per cm³": 202, "1e19 per cm³": 165, "1e20 per cm³": 80.2, "1e21 per cm³": 29.1}, "defects_per_cm3_that_lower_it_by": {"a tenth": 3.9e+18, "half": 5.2e+19}, "with_1e20_defects_per_cm3": {"fall_at_300_K_percent": 61, "added_thermal_resistivity_at_300_K_m_K_per_kW": 7.7, "conductivity_at_300_K_with_part_of_the_scattering_W_per_m_K": {"the change of mass alone": 206, "the change of the bonds alone": 78.3}, "other_conductivities_W_per_m_K": {"across c, at 300 K": {"pure": 143, "with_defects": 62.6}, "along c, at 300 K": {"pure": 337, "with_defects": 115}, "at 200 K": {"pure": 395, "with_defects": 114}, "at 400 K": {"pure": 137, "with_defects": 63.9}, "at 600 K": {"pure": 80.8, "with_defects": 46.7}, "with boundaries that limit free paths to 20 nm, at 300 K": {"pure": 25.1, "with_defects": 15.9}, "with boundaries that limit free paths to 100 nm, at 300 K": {"pure": 66.8, "with_defects": 28.6}, "with boundaries that limit free paths to 1000 nm, at 300 K": {"pure": 143, "with_defects": 47.2}}, "below_which_half_of_the_heat_is_carried_by_relaxation_times_at_300_K": {"frequency_THz": {"pure": 5.0}, "free_path_nm": {"pure": 260}}, "mean_scattering_rates_of_phonons_at_300_K_per_ns": {"2 THz": {"by_the_defects": 3.3, "by_their_mass_alone": 0.0023, "by_their_bonds_alone": 3.4, "in_the_pure_crystal": 5.8}, "3 THz": {"by_the_defects": 39, "by_their_mass_alone": 0.016, "by_their_bonds_alone": 42, "in_the_pure_crystal": 13}, "4 THz": {"by_the_defects": 56, "by_their_mass_alone": 0.039, "by_their_bonds_alone": 62, "in_the_pure_crystal": 17}, "6 THz": {"by_the_defects": 280, "by_their_mass_alone": 0.25, "by_their_bonds_alone": 290, "in_the_pure_crystal": 37}, "8 THz": {"by_the_defects": 220, "by_their_mass_alone": 0.95, "by_their_bonds_alone": 220, "in_the_pure_crystal": 52}, "12 THz": {"by_the_defects": 160, "by_their_mass_alone": 1.4, "by_their_bonds_alone": 160, "in_the_pure_crystal": 86}}}, "lowest_resonance": {"frequency_THz": 5.4}, "the_guest's_neighbours": [{"to": "2 N", "distance_Å": 1.92, "stretching_constant_eV_per_Å2": 11.9}, {"to": "1 N", "distance_Å": 1.95, "stretching_constant_eV_per_Å2": 10.2}, {"to": "1 N", "distance_Å": 1.98, "stretching_constant_eV_per_Å2": 9.4}], "Si's_neighbours_in_the_pure_crystal": [{"to": "4 N", "distance_Å": 1.73, "stretching_constant_eV_per_Å2": 15.8}], "principal_stiffnesses_against_moving_that_atom_alone_eV_per_Å2": {"Mg": [13.2, 16.9, 21.2], "Si in the pure crystal": [33.6, 36.5, 38.8]}}, "HSE06": {"mean_conductivity_at_300_K_W_per_m_K": {"pure": 207, "1e17 per cm³": 207, "1e18 per cm³": 200, "1e19 per cm³": 159, "1e20 per cm³": 75.5, "1e21 per cm³": 27.4}, "defects_per_cm3_that_lower_it_by": {"a tenth": 3.2e+18, "half": 4.5e+19}, "with_1e20_defects_per_cm3": {"fall_at_300_K_percent": 64, "added_thermal_resistivity_at_300_K_m_K_per_kW": 8.4, "conductivity_at_300_K_with_part_of_the_scattering_W_per_m_K": {"the change of mass alone": 205, "the change of the bonds alone": 74.0}, "other_conductivities_W_per_m_K": {"across c, at 300 K": {"pure": 143, "with_defects": 59.2}, "along c, at 300 K": {"pure": 336, "with_defects": 108}, "at 200 K": {"pure": 391, "with_defects": 106}, "at 400 K": {"pure": 137, "with_defects": 60.7}, "at 600 K": {"pure": 81.0, "with_defects": 44.7}, "with boundaries that limit free paths to 20 nm, at 300 K": {"pure": 25.3, "with_defects": 15.9}, "with boundaries that limit free paths to 100 nm, at 300 K": {"pure": 67.2, "with_defects": 27.9}, "with boundaries that limit free paths to 1000 nm, at 300 K": {"pure": 143, "with_defects": 44.4}}, "below_which_half_of_the_heat_is_carried_by_relaxation_times_at_300_K": {"frequency_THz": {"pure": 5.0}, "free_path_nm": {"pure": 260}}, "mean_scattering_rates_of_phonons_at_300_K_per_ns": {"2 THz": {"by_the_defects": 3.8, "by_their_mass_alone": 0.0023, "by_their_bonds_alone": 3.9, "in_the_pure_crystal": 6.0}, "3 THz": {"by_the_defects": 42, "by_their_mass_alone": 0.016, "by_their_bonds_alone": 46, "in_the_pure_crystal": 13}, "4 THz": {"by_the_defects": 85, "by_their_mass_alone": 0.039, "by_their_bonds_alone": 97, "in_the_pure_crystal": 17}, "6 THz": {"by_the_defects": 340, "by_their_mass_alone": 0.25, "by_their_bonds_alone": 330, "in_the_pure_crystal": 37}, "8 THz": {"by_the_defects": 220, "by_their_mass_alone": 0.95, "by_their_bonds_alone": 220, "in_the_pure_crystal": 53}, "12 THz": {"by_the_defects": 170, "by_their_mass_alone": 1.4, "by_their_bonds_alone": 170, "in_the_pure_crystal": 86}}}, "lowest_resonance": {"frequency_THz": 5.3}, "the_guest's_neighbours": [{"to": "2 N", "distance_Å": 1.91, "stretching_constant_eV_per_Å2": 12.5}, {"to": "1 N", "distance_Å": 1.97, "stretching_constant_eV_per_Å2": 10.0}, {"to": "1 N", "distance_Å": 2.01, "stretching_constant_eV_per_Å2": 7.7}], "Si's_neighbours_in_the_pure_crystal": [{"to": "4 N", "distance_Å": 1.73, "stretching_constant_eV_per_Å2": 16.1}], "principal_stiffnesses_against_moving_that_atom_alone_eV_per_Å2": {"Mg": [12.1, 17.3, 23.3], "Si in the pure crystal": [33.9, 37.0, 39.3]}}, "PBEsol": {"no_result": "Relaxed in PBEsol, in the small supercell, its highest filled level lies only 0.09 eV below the lowest empty one of that spin. Its vibrations would then mix those levels, which force constants don't describe."}}, "agreement": "At 300 K, 1e20 of these defects per cm³ lower the mean conductivity by 61% in r²SCAN and 64% in HSE06. So the methods agree closely on the added resistivity, whose largest value is 1.10 times the smallest. Beside that of the Si that it replaces, the guest's mean stiffness is 53% lower in r²SCAN and 52% lower in HSE06. In r²SCAN and HSE06 the change of the bonds alone scatters more than that of mass. The lowest resonance is at 5.4 THz in r²SCAN and 5.3 THz in HSE06.", "structure": {"host": {"cell_in_Å": {"r²SCAN": {"a": 7.605, "c": 2.906}, "HSE06": {"a": 7.598, "c": 2.902}, "PBEsol": {"a": 7.626, "c": 2.911}}, "sites_in_r²SCAN": [["Si", "6h", 0.1754, 0.406, 0.25], ["N", "2c", 0.3333, 0.6667, 0.25], ["N", "6h", 0.3303, 0.299, 0.25]], "starting_structure": "a measured one from the Crystallography Open Database"}, "the_guest's_place_in_r²SCAN_as_fractions_of_the_cell": [0.164, 0.402, 0.25], "nearby_atoms_in_r²SCAN_in_Å_from_the_guest_with_x_along_a_and_y_in_the_plane_of_a_and_b": [["Mg", 0.0, 0.0, 0.0], ["N", -0.86, -0.51, 1.64], ["N", -0.86, -0.51, -1.64], ["N", 1.81, -0.72, 0.0], ["N", 0.31, 1.96, 0.0], ["Si", 0.06, -0.01, -2.93], ["Si", 0.06, -0.01, 2.93], ["Si", -2.18, -1.51, 1.49], ["Si", -2.18, -1.51, -1.49], ["N", -2.49, 1.75, 0.0], ["Si", -1.16, 2.85, 0.0], ["Si", 2.52, -1.14, 1.46], ["Si", 2.52, -1.14, -1.46], ["Si", 1.94, 2.51, 0.0], ["N", -2.14, -2.43, 0.0], ["N", 0.28, 1.74, -2.84], ["N", 0.28, 1.74, 2.84]]}, "notes": {"on all the methods": ["These values are for this defect alone, spread at random, with no clusters or precipitates. The higher concentrations may be far more than the crystal can dissolve.", "Scattering by the defect's spin, or by its hopping between equivalent distortions, is left out.", "In r²SCAN the defect has less symmetry in the small supercell than in the large one. So where HSE06 and PBEsol split neighbours or stiffnesses that are alike in r²SCAN, that's probably their small supercell's doing.", "Spin–orbit coupling is left out.", "In r²SCAN, the added resistivity at 1e20 per cm³ changes by 1.3% without the finest mesh of wavevectors, by relaxation times, and by 11% if the second neighbours' own force constants come from the strain alone.", "Our conductivity of pure β-Si3N4 is about twice the measured one in r²SCAN and HSE06, and 1.5 times in PBEsol. Li and others (1999) found 69 W/(m K) across c and 180 along it, in single grains of a ceramic, and Tatsumi, Togo and Tanaka (arXiv:1612.08480), who quote that, calculated nearly the same. We haven't explained the gap, though fresh force constants in PBEsol gave our own value again within 5%. So our conductivities, and the shares by which defects lower them, may be much too high.", "The pure crystal's own force constants and scattering rates were calculated once beforehand, in 600 core-hours, which the runs below leave out."], "on r²SCAN": ["Its highest filled level lies only 0.17 eV below the lowest empty one of that spin. The force constants are sensitive to that gap, and phonons may also scatter by exciting the electrons, which is left out."]}, "run_times": ["r²SCAN relaxation in VASP (84 atoms): 642 s on 16 vCPUs (AMD EPYC).", "r²SCAN force constants in VASP, 6 runs (84 atoms): 1,366 to 2,862 s each on 16 vCPUs (AMD EPYC, Intel Xeon).", "the change in the force constants, and the supercell's stability, 3 runs: 2 s each on 4 vCPUs (AMD EPYC).", "r²SCAN relaxation in VASP, 2 runs (210 atoms): 1,755 to 1,835 s each on 32 vCPUs (AMD EPYC, Intel Xeon).", "r²SCAN force constants in VASP, 6 runs (210 atoms): 2,292 to 3,260 s each on 32 vCPUs (AMD EPYC, Intel Xeon).", "the T-matrix, and the Boltzmann equation in phono3py, 2 runs: 134 to 205 s each on 16 vCPUs (AMD EPYC).", "the scattering's phase shifts, for any resonances, 2 runs: 54 to 72 s each on 16 vCPUs (AMD EPYC, Intel Xeon).", "HSE06 relaxation in VASP (84 atoms): 1,107 s on 32 vCPUs (AMD EPYC).", "HSE06 single point, with the orbitals' phases, in VASP (84 atoms): 289 s on 32 vCPUs (Intel Xeon).", "HSE06 force constants in VASP, 5 runs (84 atoms): 1,525 to 2,617 s each on 32 vCPUs (AMD EPYC, Intel Xeon).", "PBEsol relaxation in VASP (84 atoms): 412 s on 16 vCPUs (AMD EPYC)."]}